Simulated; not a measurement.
{"property": "formation energy and charge levels of a defect in a 2D semiconductor or insulator", "host": "monolayer MoS₂ (2H)", "formula": "MoS2", "defect": "the atoms of SiH on a site of S", "symbol": "SiH_S", "series": ["Groups on a site of S, in monolayer MoS₂, with what is put in changing", "Monolayers with SiH on the site of an anion, with the host changing"], "method": "Plane-wave PAW DFT in our DFT code, on a free-standing monolayer that repeats only in its plane, with no symmetry and no vibrations. r²SCAN+rVV10 made 82 rough relaxations in a cell of 48 sites at one k-point, from different sites, remade bonds, random moves and net spins, and from the lowest neutral shapes among 120 relaxations in a learned potential. The search had no starts from the learned potential PET-MAD. In 3,051 other cases its starts gave a neutral form over 0.1 eV (4% of a typical gap) below the other first starts' in 1.0%, and such a form of another defect in 2.4%. That test covered only neutral states. r²SCAN+rVV10 relaxed the lowest few at each charge in the main cell of 108 sites at Γ, and HSE06, which has no dispersion here, relaxed the lowest few of those, and each charge's shape at the next. r²SCAN+rVV10 also tried HSE06's lowest. rev-vdW-DF2 relaxed only r²SCAN+rVV10's lowest, or failing that HSE06's. Each of these three functionals has its own lattice, which is held. Forces were brought under 0.025 eV/Å. The charges from −2 to +2 were tried. The screened hybrid is a single point on HSE06's structure. It is r²SCAN with a share of exact exchange that follows the sheet's calculated screening, from 6% at short range to 100% at long range. Spin–orbit coupling is only in the values that name it, which are single points with any moment along the normal. Each listed charge's lowest state in the main cell was tested by our DFT code's search for lower electronic states. A charged cell is corrected to a lone defect by our own form of the dielectric-slab correction (after Komsa and others, Phys. Rev. X 4, 031044), with r²SCAN+rVV10's static polarisabilities and the far atoms' potentials.", "lab_check_and_known_error": "This kind missed its lab check for levels, sites and ionisation energies, and passed it for the type of doping. The levels were measured by tunnelling in Mo and W dichalcogenides on substrates, while these sheets are free, and are themselves uncertain by 0.1 to 0.35 eV. With spin–orbit shifts added, HSE06's one-electron levels missed 21 measured depths by 0.30 eV on average (14% of the gap, against a mark of 10%), mostly by being shallower, and ordered 87% of clearly different pairs rightly. Its charge transition levels missed 12 by 0.29 eV (15%), the screened hybrid's by 0.27 (14%), and both ordered only 55% rightly. HSE06 had the measured type of doping in 24 of 26 cases, and the site, shape or spin in 10 of 14, some of them measured on thicker crystals, and two hosts' ionisation energies missed by 3% on average. Before doubtful measurements were set aside those were 25 of 29, 10 of 15 and, for three hosts, 6%. No formation energy was checked against a measurement. In r²SCAN+rVV10, and mostly in Mo and W dichalcogenides, a cell about twice as large moved formation energies and levels by 0.02 eV on average (under 1% of the mean energy or gap), though a shallow carrier's can move by 0.2. In that functional VASP repeated 49 formation energies to 0.02 eV on average (0.7% of their mean size), and 99 levels to under 0.01 eV (0.3% of the gap). In 59 cases from across this kind, a search with three times the starts found an HSE06 state that was over 0.1 eV lower (4% of a typical gap) at 10 of 195 charges, by up to 0.85 eV, though at none in a Mo or W dichalcogenide.", "definitions": "A defect counts as named while its guests stay near their sites and no other atom leaves its own by most of a bond. Other defects of the same atoms, such as swaps, weren't searched in full. Charge transition levels are thermodynamic, between the lowest shapes and spins found at each charge, and include the weakly screened energy of charging a sheet in vacuum. Of the band gaps, only the screened hybrid's and G₀W₀'s have that energy too, so a level just beyond another method's edge (a negative depth) can be inside a free sheet's gap. The screened hybrid's depths can be a few tenths of an eV too large, as its gap is mostly wider than G₀W₀'s and lacks spin–orbit coupling. A substrate or a dielectric would narrow the gap, and make donors and acceptors shallower. A carrier spreads over the cell if its mean weight on the outer half of the atoms is over 60% of that on all. A charge that is only such a carrier isn't counted, and a method that doesn't hold a charge has no value for its levels. A defect that is positive at mid-gap acts as a donor, and one that is negative as an acceptor, while a neutral one may still be a deep trap. There two charges are given where a level lies within 0.1 eV, and a neutral defect's spread carrier counts as given up. The screening length is 2π times the in-plane polarisability. One-electron levels are Kohn–Sham eigenvalues above that method's valence band, aligned by the far atoms with no charge correction. They're among the ten bands on either side of the last filled one, less those that spread over the cell. Without spin or spin–orbit coupling each holds two electrons. HSE06's solid reservoirs have r²SCAN+rVV10's cells, which are scaled to its own minimum unless they hold layers, chains or molecules. In a limit that is rich in one of the host's elements, the monolayer sets the other's, and no further compound is considered. A method in which the monolayer is unstable against its elements has no such limits. Heights count from the bent sheet, and nearest atoms are in Å from the defect's middle, with z along the normal. Moments are Hirshfeld's. A small v is a vacancy.", "notes": ["SiH_S(+1) has another spin within 0.05 eV in HSE06, so its spin is undecided.", "At the charge +2, HSE06 didn't hold a further hole at the defect.", "At the charge -2, r²SCAN+rVV10 didn't hold a further electron at the defect."], "host_values": {"lattice_constants_Å": {"HSE06": [3.15], "r²SCAN+rVV10": [3.172], "rev-vdW-DF2": [3.17]}, "bonds_in_HSE06_Å": {"Mo–S": [2.39]}, "band_gap_eV": {"HSE06": 2.22, "screened hybrid": 2.75, "r²SCAN+rVV10": 1.77, "rev-vdW-DF2": 1.73, "r²SCAN+rVV10 with spin–orbit coupling": 1.73, "G₀W₀ from r²SCAN, on HSE06's structure": 2.49}, "valence_band_from_the_vacuum_eV": {"HSE06": -6.38, "screened hybrid": -6.66, "r²SCAN+rVV10": -6.16, "rev-vdW-DF2": -6.16, "r²SCAN+rVV10 with spin–orbit coupling": -6.12}, "static_screening_length_in_r²SCAN+rVV10_Å": 42.2, "formation_energy_eV_per_formula_unit": {"HSE06": -2.92, "r²SCAN+rVV10": -2.78, "rev-vdW-DF2": -2.68}}, "formation_energy_when_neutral_eV": {"from diamond-structure Si, H₂ gas and α-S": {"HSE06": 2.5, "r²SCAN+rVV10": 2.55, "rev-vdW-DF2": 2.46}, "on the two limits": "They are lower bounds, since a guest's own compounds with the host's elements may form first, which can raise them by several eV.", "Mo-rich, with Si from diamond-structure Si and H from H₂ gas": {"HSE06": 1.04, "r²SCAN+rVV10": 1.17, "rev-vdW-DF2": 1.12}, "S-rich, with Si from diamond-structure Si and H from H₂ gas": {"HSE06": 2.5, "r²SCAN+rVV10": 2.55, "rev-vdW-DF2": 2.46}}, "charge_with_the_Fermi_level_at_mid_gap": {"HSE06": "-1", "screened hybrid": "-1", "r²SCAN+rVV10": "-1", "rev-vdW-DF2": "-1"}, "charges_stable_within_the_gap": {"HSE06": [0, -1], "screened hybrid": [1, 0, -1]}, "charge_transition_levels": [{"transition": "(+1/0)", "from_the_vacuum_eV": {"HSE06": -6.5, "screened hybrid": -6.46, "r²SCAN+rVV10": -6.43, "rev-vdW-DF2": -6.4, "r²SCAN+rVV10 with spin–orbit coupling": -6.42}, "above_the_valence_band_eV": {"HSE06": -0.12, "screened hybrid": 0.19, "r²SCAN+rVV10": -0.27, "rev-vdW-DF2": -0.24, "r²SCAN+rVV10 with spin–orbit coupling": -0.3}, "below_the_conduction_band_eV": {"HSE06": 2.34, "screened hybrid": 2.56, "r²SCAN+rVV10": 2.04, "rev-vdW-DF2": 1.97, "r²SCAN+rVV10 with spin–orbit coupling": 2.03}}, {"transition": "(0/-1)", "from_the_vacuum_eV": {"HSE06": -5.52, "screened hybrid": -5.48, "r²SCAN+rVV10": -5.49, "rev-vdW-DF2": -5.49, "r²SCAN+rVV10 with spin–orbit coupling": -5.48}, "above_the_valence_band_eV": {"HSE06": 0.86, "screened hybrid": 1.18, "r²SCAN+rVV10": 0.67, "rev-vdW-DF2": 0.67, "r²SCAN+rVV10 with spin–orbit coupling": 0.64}, "below_the_conduction_band_eV": {"HSE06": 1.36, "screened hybrid": 1.58, "r²SCAN+rVV10": 1.1, "rev-vdW-DF2": 1.06, "r²SCAN+rVV10 with spin–orbit coupling": 1.09}}], "agreement_of_the_methods": "HSE06, r²SCAN+rVV10 and rev-vdW-DF2 agree on the sign of the formation energy from the elements, and span 0.09 eV, or 4% of the largest. HSE06, screened hybrid, r²SCAN+rVV10 and rev-vdW-DF2 agree on its charge at mid-gap. From the vacuum, the 4 functionals' (+1/0) levels span 0.10 eV, or 5% of HSE06's gap. From the vacuum, the 4 functionals' (0/-1) levels span 0.04 eV, or 2% of HSE06's gap.", "states": [{"charge": 1, "method": "HSE06", "net_spin_μB": 2, "structure": "One Si lies 0.14 Å outwards from a site of S, with 1 H at 1.48 Å and 3 Mo at 2.51 Å. One H lies 1.62 Å outwards from a site of S, with 1 Si at 1.48 Å.", "largest_moments_μB": ["Si 0.32", "Mo 0.31", "Mo 0.31", "Mo 0.31", "Mo 0.08", "Mo 0.08", "Mo 0.08"], "Bader_charges_e": ["Si +0.89", "H -0.61"], "one_electron_levels_in_the_gap_eV": {"HSE06": ["0.53 (×2): down, empty, 55% on Mo, 28% on S, 16% on Si"], "r²SCAN+rVV10 with spin–orbit coupling": ["0.10: empty", "0.16: empty"]}, "charge_correction_eV": 0.78, "nearest_atoms": ["Si 0.00 0.00 1.66", "H 0.00 0.00 3.13", "Mo 1.58 0.91 -0.07", "Mo 0.00 -1.82 -0.07", "Mo -1.58 0.91 -0.07", "S -1.56 2.70 1.52", "S 1.56 -2.70 1.52", "S 3.12 0.00 1.52", "S -3.12 0.00 1.52", "S 1.56 2.70 1.52", "S -1.56 -2.70 1.52", "S 0.00 0.00 -1.61"], "next_states_found": [{"higher_by_eV": {"HSE06": 0.04}, "net_spin_μB": 0, "structure": "One Si lies 0.12 Å outwards and 0.15 Å sideways from a site of S, with 1 H at 1.48 Å and 3 Mo at 2.40, 2.54 and 2.56 Å. One H lies 1.60 Å outwards and 0.09 Å sideways from a site of S, with 1 Si at 1.48 Å."}]}, {"charge": 0, "method": "HSE06", "net_spin_μB": 1, "structure": "One Si lies 0.07 Å outwards and 0.10 Å sideways from a site of S, with 1 H at 1.48 Å and 3 Mo at 2.45 (×2) and 2.55 Å. One H lies 1.55 Å outwards from a site of S, with 1 Si at 1.48 Å.", "largest_moments_μB": ["Mo 0.44", "Si 0.15", "Mo 0.08", "Mo 0.08"], "Bader_charges_e": ["Si +0.88", "H -0.64"], "one_electron_levels_in_the_gap_eV": {"HSE06": ["0.81: down, empty, 55% on Mo, 27% on S, 16% on Si"], "r²SCAN+rVV10 with spin–orbit coupling": ["0.36: empty"]}, "nearest_atoms": ["Si 0.03 -0.01 1.59", "H -0.03 0.01 3.06", "Mo 1.53 0.98 -0.05", "Mo -0.10 -1.83 -0.05", "Mo -1.66 0.93 -0.07", "S 1.48 -2.68 1.53", "S 3.07 0.04 1.53", "S -1.60 2.72 1.51", "S -3.17 0.01 1.51", "S -0.06 0.02 -1.57", "S 1.51 2.76 1.53", "S -1.65 -2.70 1.53"]}, {"charge": -1, "method": "HSE06", "net_spin_μB": 0, "structure": "One Si lies on a site of S, with 1 H at 1.48 Å and 3 Mo at 2.45 Å. One H lies 1.49 Å outwards from a site of S, with 1 Si at 1.48 Å.", "Bader_charges_e": ["Si +0.91", "H -0.66"], "one_electron_levels_in_the_gap_eV": {"HSE06": ["0.24 (×2): filled, 63% on Mo, 27% on S, 9% on Si"], "r²SCAN+rVV10 with spin–orbit coupling": ["0.02 (×2): filled", "0.19 (×2): filled", "0.26 (×2): filled"]}, "charge_correction_eV": 0.75, "nearest_atoms": ["Si 0.00 0.00 1.52", "H 0.00 0.00 3.01", "Mo 0.00 -1.86 -0.06", "Mo -1.61 0.93 -0.06", "Mo 1.61 0.93 -0.06", "S 0.00 0.00 -1.56", "S -1.56 2.71 1.52", "S 1.57 -2.71 1.52", "S 3.13 0.00 1.52", "S 1.57 2.71 1.52", "S -3.13 0.00 1.52", "S -1.57 -2.71 1.52"]}], "lowest_neutral_shapes_of_the_search": [{"method": "r²SCAN+rVV10, roughly, in the small cell", "above_the_lowest_eV": 0.0, "net_spin_μB": 1, "structure": "One Si lies 0.07 Å outwards and 0.09 Å sideways from a site of S, with 1 H at 1.49 Å and 3 Mo at 2.46 (×2) and 2.55 Å. One H lies 1.55 Å outwards from a site of S, with 1 Si at 1.49 Å."}, {"method": "r²SCAN+rVV10, roughly, in the small cell", "above_the_lowest_eV": 1.09, "net_spin_μB": 1, "structure": "One Si lies 0.09 Å outwards and 0.32 Å sideways from a site of S, with 1 H at 1.57 Å and 3 Mo at 2.43 (×2) and 2.66 Å. One H lies 0.30 Å outwards and 1.24 Å sideways from a site of S, with 1 Si at 1.57 Å and 1 Mo at 1.87 Å."}, {"method": "r²SCAN+rVV10, roughly, in the small cell", "above_the_lowest_eV": 1.37, "net_spin_μB": 1, "structure": "One Si lies 0.45 Å outwards and 0.38 Å sideways from a site of S, with 1 H at 1.59 Å and 3 Mo at 2.63 (×2) and 2.93 Å. One H lies 0.24 Å outwards and 1.20 Å sideways from a site of S, with 1 Si at 1.59 Å and 1 Mo at 1.84 Å."}, {"method": "r²SCAN+rVV10, roughly, in the small cell", "above_the_lowest_eV": 1.4, "net_spin_μB": 1, "structure": "One Si lies 0.47 Å outwards and 0.40 Å sideways from a site of S, with 1 H at 1.69 Å and 3 Mo at 2.54 and 2.90 (×2) Å. One H lies 0.50 Å inwards and 0.99 Å sideways from a site of S, with 1 Si at 1.69 Å and 2 Mo at 1.90 Å."}], "run_times": ["r²SCAN+rVV10 single point in our DFT code (48 atoms): 16 s on 4 vCPUs (AMD EPYC).", "r²SCAN+rVV10 rough relaxations of the search, up to eight in turn, in our DFT code, 16 runs (49 atoms): 89 to 2,522 s each on 4 vCPUs (AMD EPYC 9755).", "relaxations with a learned potential, and not DFT (49 atoms): 5 s on one shared H100.", "r²SCAN+rVV10 single point in our DFT code, 5 runs (108 to 109 atoms): 28 to 140 s each on 16 vCPUs (AMD EPYC, AMD EPYC 9755).", "r²SCAN+rVV10 relaxation in our DFT code, 9 runs (109 atoms): 77 to 890 s each on 16 vCPUs (AMD EPYC 9755, Intel Xeon 6975P-C, Intel Xeon Platinum 8488C).", "HSE06 single point in our DFT code (108 atoms): 13 s on one H200.", "HSE06 relaxation in our DFT code, 6 runs (109 atoms): 13 to 25 s each on one H100.", "HSE06 search for a lower electronic state in our DFT code, 4 runs (109 atoms): 45 to 61 s each on one H100.", "r²SCAN+rVV10 search for a lower electronic state in our DFT code, 4 runs (109 atoms): 447 to 848 s each on 16 vCPUs (AMD EPYC 9755, Intel Xeon 6975P-C, Intel Xeon Platinum 8488C).", "screened hybrid single point in our DFT code (108 atoms): 24 s on one H200.", "screened hybrid single point with a search for a lower electronic state in our DFT code, 3 runs (109 atoms): 45 to 128 s each on one H100.", "rev-vdW-DF2 single point in our DFT code (108 atoms): 30 s on 16 vCPUs (AMD EPYC).", "rev-vdW-DF2 relaxation with a search for a lower electronic state in our DFT code, 3 runs (109 atoms): 123 to 413 s each on 16 vCPUs (AMD EPYC 9755).", "r²SCAN+rVV10 spin–orbit single point in our DFT code (108 atoms): 11 s on one H200.", "r²SCAN+rVV10 spin–orbit single point with a search for a lower electronic state in our DFT code, 3 runs (109 atoms): 19 to 44 s each on one H100."]}